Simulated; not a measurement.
{"formula": "NbB", "space_group": "Cmcm", "property": "sound speeds, the Debye temperature, and rough estimates of the thermal conductivity", "method": {"name": "Christoffel's equation for sound, starting from the crystal as relaxed in r²SCAN", "program": "dft", "run_in": "r²SCAN", "by_quantity": ["Debye temperature, longitudinal speed of sound, transverse speed of sound: r²SCAN, from the elastic constants"], "in_general": "The elastic constants, from strained cells in the ground state's own method, give the speeds and the Debye temperature. Cahill's model gives the conductivity of a glass, and Slack's formula a rough one for the crystal, with no scattering calculated and the anharmonicity guessed from Poisson's ratio. In our test on 51 measured crystals, with r²SCAN's elastic constants, Slack's was typically off by a factor of 2.6, either way. The ground state's own program gives the stresses. Our own scripts fit the elastic constants to them, and apply the published formulas."}, "structure": {"cell": {"a": 3.299, "b": 8.744, "c": 3.166}, "sites": [["Nb", "4c", 0, 0.1453, 0.25], ["B", "4c", 0, 0.4417, 0.25]], "relaxed_in": "r²SCAN", "starting_structure": "a measured one from the Crystallography Open Database"}, "values": {"longitudinal_sound_speed_of_a_polycrystal_in_km/s": 8.56, "shear_sound_speed_of_a_polycrystal_in_km/s": 5.28, "Debye_mean_of_the_sound_speeds_in_km/s": 5.81, "highest_sound_speed_in_any_direction_in_km/s": 8.94, "lowest_sound_speed_in_any_direction_in_km/s": 4.86, "acoustic_impedance_of_a_polycrystal_in_MRayl": 64.6, "Debye_temperature_from_the_elastic_constants_in_K": 769, "least_lattice_thermal_conductivity_at_300_K_by_Cahill's_model_in_W/(m_K)": 1.5, "lattice_thermal_conductivity_at_300_K_by_Slack's_formula_in_W/(m_K)": null}, "notes_on_the_results": {"notes": ["Sound, from the elastic constants by the DFT code's r²SCAN: in a polycrystal 8.56 km/s lengthwise and 5.28 in shear, from a bulk modulus of 273 GPa, a shear modulus of 210 GPa and a density of 7.54 g/cm³. Its acoustic impedance is 64.6 MRayl.", "The three waves' speeds in km/s are 8.14, 5.80 and 5.38 along a; 8.48, 5.38 and 5.13 along b; 8.56, 5.80 and 5.13 along c. Over all directions they range from 4.86 to 8.94.", "Debye temperature: 769 K, from a mean speed of 5.81 km/s, which is over the single crystal's directions and weights the slowest waves most.", "Cahill's model gives 1.50 W/(m K) at 300 K for the conductivity that its lattice would have as a glass, which is roughly the least that it could have.", "In r²SCAN it is a metal, whose electrons carry and scatter heat, so Slack's estimate is left out."]}, "run_times": {"this_calculation": ["r²SCAN relaxation in a fixed cell for the elastic constants, 6 runs (4 atoms, 11,132 k-points): from 33 s (4 steps) to 54 s (5 steps) on 16 vCPUs (AMD EPYC), summing to 4.7 min."]}}